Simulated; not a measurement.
{"series": "recombinative desorption, as the site changes (reaction: I* + H* → HI(g); crystal: Si; face: (001)-2×1; cover of the other sites: none; site's atoms: Si and Ge)", "what_changes": "the site", "about": "These values are gathered from the members' own records, and the series may have further members that aren't given here. A pair of members is compared in the methods that have both. The methods disagree on it if two put it in opposite orders, each by more than any stated margin, and it's otherwise too close to tell if one is within that margin. Signs are counted likewise. A percentage is null where the mean size is within the margin. Agreement between methods doesn't show that they're right.", "quantities": [{"quantity": "the largest rise on the whole way from the reactants to the products, any desorption included, in eV", "methods_and_checks": ["Plane-wave PAW DFT on slabs in the DFT code, with no zero-point terms. A learned potential proposed the structures, r²SCAN+rVV10 converged them, and any other method is a single point on those. This sort of step missed our check against measurements. Against 6 measured barriers to the desorption of H₂ from Si, Ge and diamond, and of HCl and HBr from Ge, with zero-point terms added and the lowest of our mechanisms for each, r²SCAN+rVV10 was off by 0.33 eV on average (15% of their mean size), and too high in 4. On the same structures the error was 0.34 eV (15%) in HSE06-D3(BJ), 0.43 eV (19%) in rev-vdW-DF2, 0.49 eV (21%) in RPBE. Of 8 differences over 0.3 eV between those cases, r²SCAN+rVV10 had the right sign in 8, and was off by 0.63 eV (39%) on average. Most of the references rest on desorption peaks with an assumed prefactor, and are uncertain by about 15%. The largest misses, on diamond, are each for one mechanism. RPBE has no dispersion term, so can put a state that dispersion binds, as it does a large adsorbed molecule, far too high. The methods' agreement is therefore also counted without it."], "members": [{"member": "at facing atoms of two dimer rows (Si–I and Ge–H)", "note": "No saddle was found. Its own record lists a doubt.", "r²SCAN+rVV10": 2.4, "HSE06-D3(BJ)": 2.4, "rev-vdW-DF2": 1.88, "RPBE": 1.47}, {"member": "at the two atoms of one dimer (Si–I and Ge–H)", "note": "No saddle was found.", "r²SCAN+rVV10": 2.59, "HSE06-D3(BJ)": 2.64, "rev-vdW-DF2": 2.26, "RPBE": 1.86}], "agreement": {"margin": 0.03, "all methods but RPBE": {"on_each_member's_sign": {"agree": 2, "disagree": 0}, "on_each_pair's_order": {"agree": 1, "disagree": 0}}, "all methods": {"on_each_member's_sign": {"agree": 2, "disagree": 0}, "on_each_pair's_order": {"agree": 1, "disagree": 0}}, "HSE06-D3(BJ) against r²SCAN+rVV10": {"on_each_member's_sign": {"agree": 2, "disagree": 0}, "on_each_pair's_order": {"agree": 1, "disagree": 0}, "mean_difference": 0.025, "mean_absolute_difference_as_percent_of_the_mean_size": 1.0, "mean_absolute_difference_in_changes_between_members_as_percent_of_their_mean_size": 26.3}, "rev-vdW-DF2 against r²SCAN+rVV10": {"on_each_member's_sign": {"agree": 2, "disagree": 0}, "on_each_pair's_order": {"agree": 1, "disagree": 0}, "mean_difference": -0.425, "mean_absolute_difference_as_percent_of_the_mean_size": 17.0, "mean_absolute_difference_in_changes_between_members_as_percent_of_their_mean_size": 100.0}, "RPBE against r²SCAN+rVV10": {"on_each_member's_sign": {"agree": 2, "disagree": 0}, "on_each_pair's_order": {"agree": 1, "disagree": 0}, "mean_difference": -0.83, "mean_absolute_difference_as_percent_of_the_mean_size": 33.3, "mean_absolute_difference_in_changes_between_members_as_percent_of_their_mean_size": 105.3}}}, {"quantity": "the reaction energy, in eV", "methods_and_checks": ["Plane-wave PAW DFT on slabs in the DFT code, with no zero-point terms. A learned potential proposed the structures, r²SCAN+rVV10 converged them, and any other method is a single point on those. This sort of step missed our check against measurements. Against 6 measured barriers to the desorption of H₂ from Si, Ge and diamond, and of HCl and HBr from Ge, with zero-point terms added and the lowest of our mechanisms for each, r²SCAN+rVV10 was off by 0.33 eV on average (15% of their mean size), and too high in 4. On the same structures the error was 0.34 eV (15%) in HSE06-D3(BJ), 0.43 eV (19%) in rev-vdW-DF2, 0.49 eV (21%) in RPBE. Of 8 differences over 0.3 eV between those cases, r²SCAN+rVV10 had the right sign in 8, and was off by 0.63 eV (39%) on average. Most of the references rest on desorption peaks with an assumed prefactor, and are uncertain by about 15%. The largest misses, on diamond, are each for one mechanism. RPBE has no dispersion term, so can put a state that dispersion binds, as it does a large adsorbed molecule, far too high. The methods' agreement is therefore also counted without it."], "members": [{"member": "at facing atoms of two dimer rows (Si–I and Ge–H)", "note": "Its own record lists a doubt.", "r²SCAN+rVV10": 2.4, "HSE06-D3(BJ)": 2.4, "rev-vdW-DF2": 1.88, "RPBE": 1.47}, {"member": "at the two atoms of one dimer (Si–I and Ge–H)", "r²SCAN+rVV10": 2.59, "HSE06-D3(BJ)": 2.64, "rev-vdW-DF2": 2.26, "RPBE": 1.86}], "agreement": {"margin": 0.03, "all methods but RPBE": {"on_each_member's_sign": {"agree": 2, "disagree": 0}, "on_each_pair's_order": {"agree": 1, "disagree": 0}}, "all methods": {"on_each_member's_sign": {"agree": 2, "disagree": 0}, "on_each_pair's_order": {"agree": 1, "disagree": 0}}, "HSE06-D3(BJ) against r²SCAN+rVV10": {"on_each_member's_sign": {"agree": 2, "disagree": 0}, "on_each_pair's_order": {"agree": 1, "disagree": 0}, "mean_difference": 0.025, "mean_absolute_difference_as_percent_of_the_mean_size": 1.0, "mean_absolute_difference_in_changes_between_members_as_percent_of_their_mean_size": 26.3}, "rev-vdW-DF2 against r²SCAN+rVV10": {"on_each_member's_sign": {"agree": 2, "disagree": 0}, "on_each_pair's_order": {"agree": 1, "disagree": 0}, "mean_difference": -0.425, "mean_absolute_difference_as_percent_of_the_mean_size": 17.0, "mean_absolute_difference_in_changes_between_members_as_percent_of_their_mean_size": 100.0}, "RPBE against r²SCAN+rVV10": {"on_each_member's_sign": {"agree": 2, "disagree": 0}, "on_each_pair's_order": {"agree": 1, "disagree": 0}, "mean_difference": -0.83, "mean_absolute_difference_as_percent_of_the_mean_size": 33.3, "mean_absolute_difference_in_changes_between_members_as_percent_of_their_mean_size": 105.3}}}]}